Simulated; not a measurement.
{"formula": "Zr2TiAl", "space_group": "Fm-3m", "property": "Raman spectrum", "method": {"name": "harmonic modes at Γ, from force constants by displacements in r²SCAN", "program": "The DFT code, with our own scripts for the modes and their symmetries", "known_error": "In our tests on 8 metals, half of 23 measured Raman lines were met within 2.1%, but three were 13 to 15% off."}, "notes": ["The lines' areas aren't calculated.", "Scattering by magnons is left out.", "The k-points can move a metal's low modes far: in our tests a denser mesh raised one by half in one metal, and made a large imaginary one real in another.", "The remaining notes are on the crystal's structure and ground state.", "A real form can lie above another if it is made at high pressure or temperature. DFT can also misrank two forms, as r²SCAN puts rutile above anatase, and hcp Co above bcc.", "r²SCAN can give a metal moments that are too large, or that the real one lacks, and can choose the wrong order."], "caution": "Some of these results are doubtful; see the notes after them.", "structure": {"cell": {"a": 6.855}, "sites": [["Zr", "8c", 0.25, 0.25, 0.25], ["Ti", "4a", 0, 0, 0], ["Al", "4b", 0.5, 0.5, 0.5]], "relaxed_in": "r²SCAN", "starting_structure": "a calculated one from the Materials Project"}, "values": {"lines_allowed_by_symmetry": 1, "strongest_line_cm-1": 172, "strongest_line_percent_of_area": null, "strongest_line_efficiency_1e-9_per_cm_per_sr": null, "total_efficiency_1e-9_per_cm_per_sr": null, "lines": [{"frequency_cm-1": 172, "symmetry": "T2g", "kinetic_energy_and_motion": "Zr 100%"}], "optical_modes_by_where_symmetry_allows_them": {"Raman": "T2g", "infrared": "2T1u"}}, "ground_state": {"method": "r²SCAN", "program": "dft", "energy_above_hull_meV_per_atom": 69, "magnetic_order": "ferromagnetic"}, "notes_on_the_results": {"notes": ["In r²SCAN the crystal has no gap, so any laser would be in resonance.", "A separate calculation of its harmonic spectrum, by frozen waves, found no imaginary mode at its own wavevectors.", "The remaining notes are on the crystal's structure and ground state.", "Another structure of this formula, one from Alexandria in space group P4/mmm, lies 39 meV per atom below the crystal."]}, "run_times": {"this_property": ["r²SCAN finite-difference Γ-point phonons with their ground state (4 atoms, 14×14×14 k-mesh, spin-polarised): 70 s on 16 vCPUs (Intel Xeon)."]}}